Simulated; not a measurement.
{"formula": "RbEuSb", "space_group": "P4/nmm", "property": "effective masses", "method": {"name": "r²SCAN+rVV10 without spin–orbit coupling or phonons, as the bare bands' conductivity masses, averaged over each edge's carriers at 300 K", "program": "The DFT code and BoltzTraP2 26.3.1", "known_error": "We have no test on magnets or on bands as narrow as its holes', whose masses depend strongly on the functional, and whose real carriers often hop as small polarons."}, "notes": ["A carrier's mass is the harmonic mean over directions.", "The distance to the next band is the least at one k-point, among the states within 0.1 eV of the edge.", "A density-of-states mass is that of one band with both spins which would hold as many carriers.", "The moments are held in their order, which a real crystal may have lost at 300 K. Another order, even of nearly the same energy, can halve or double a heavy mass.", "Values are capped at 50 mₑ. A heavier mass is only rough, and the interpolation's noise can make it far too light.", "r²SCAN+rVV10 puts europium's filled 4f states too high, so the holes here may be theirs where a real crystal's aren't.", "Coordinates of k are in the reciprocal axes of the conventional cell.", "The remaining notes are on the crystal's structure and ground state.", "r²SCAN can make the volume of a compound of divalent Eu 5% too small.", "r²SCAN puts europium's filled 4f states too high, so the real gap may be much wider than r²SCAN's.", "The ground state's two gaps alone don't show whether spin–orbit coupling has inverted the bands.", "With spin–orbit coupling a gap in r²SCAN+rVV10 is usually too narrow, unless the bands are inverted, so it needn't be nearer the real one than the gap without.", "r²SCAN+rVV10 can choose the wrong magnetic order, or give one to a crystal that really has none."], "caution": "Some of these results are doubtful; see the notes after them.", "structure": {"origin_choice": 2, "cell": {"a": 5.469, "c": 8.594}, "sites": [["Rb", "2c", 0.25, 0.25, 0.3689], ["Eu", "2a", 0.75, 0.25, 0], ["Sb", "2c", 0.25, 0.25, 0.7952]], "relaxed_in": "r²SCAN+rVV10", "starting_structure": "a calculated one from the Alexandria database"}, "values": {"electron_mass_mₑ": 0.83, "electron_masses_by_direction_mₑ": {"in the ab plane": 1.0, "along c": 0.62}, "electron_density_of_states_mass_mₑ": 0.83, "effective_density_of_conduction_states_at_300_K_per_cm3": 1.9e+19, "conduction_bottom_at": "M", "distance_to_the_next_conduction_band_of_its_spin_eV": 0.0, "distance_to_the_conduction_bottom_of_the_other_spin_eV": 0.41, "hole_mass_mₑ": 43, "hole_masses_by_direction_mₑ": {"in the ab plane": 30, "along c": "over 50"}, "hole_density_of_states_mass_mₑ": 38, "effective_density_of_valence_states_at_300_K_per_cm3": 6e+21, "valence_top_at": "near k = (0.29, 0.29, 0)", "distance_to_the_next_valence_band_of_its_spin_eV": 0.0, "distance_to_the_valence_top_of_the_other_spin_eV": 1.08}, "ground_state": {"method": "r²SCAN+rVV10", "program": "dft", "energy_above_hull_meV_per_atom": 20, "magnetic_order": "ferromagnetic", "kind_of_order_is_decided_in_this_method": false}, "notes_on_the_results": {"notes": ["Spin–orbit coupling, which is left out, takes much of r²SCAN+rVV10's gap, so the real masses may be far from these, and even several times lighter.", "Two bands of one spin meet at the conduction bottom, to within 5 meV.", "Holes, whose edge lies at a point near k = (0.29, 0.29, 0): 29.7 mₑ in the ab plane and 470 along c, with a harmonic mean of 43.2. Their density-of-states mass, that of one band with both spins which would hold as many carriers as all their valleys do, is 38.5 mₑ. At the edge's own wavevector, the next band of its spin lies 0.02 eV lower. Among the states within 0.1 eV of the edge, that vertical distance falls to zero. The other spin's edge lies about 1.08 eV lower.", "HSE06 puts the valence top at M, so the holes' masses may differ from these.", "The gap of these bands, 0.27 eV, is well under HSE06's, 1.60, so their edges may be other states than the real ones, or have other shapes.", "The remaining notes are on the crystal's structure and ground state.", "The magnetic order is undecided, since the lowest states are too close to rank with confidence.", "The gap depends on the order: in r²SCAN+rVV10 and on the same k-points, another state, with opposed spins and no net moment, has a gap that is 0.11 eV wider."]}, "run_times": {"this_property": ["r²SCAN+rVV10 single point with band energies, 5 runs (6 atoms, 256 k-points, spin-polarised): from 8 s (bands at 30 k-points) to 49 s (bands at 159 k-points) on 16 vCPUs, summing to 2.6 min.", "r²SCAN+rVV10 single point with band energies (6 atoms, 256 k-points, bands at 1 k-point, spin-polarised): 36 s on 4 vCPUs (Intel Xeon).", "BoltzTraP2, band interpolation and Boltzmann transport (6 atoms, 17 bands, 277 irreducible k-points): 6 s on 4 vCPUs (AMD EPYC).", "Together these used 45 vCPU-minutes."]}}